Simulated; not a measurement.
{"subject": "Segregation of S to the coincidence interface of Ir(111) with Ti(0001)", "series": ["Guests at the coincidence interface of Ir(111) with Ti(0001), in which the guest changes", "S at the interfaces of Ir (fcc), in which the other material or the faces that meet changes"], "method": "Plane-wave PAW r²SCAN, at a cutoff of 570 eV, with no spin–orbit coupling, zero-point energy or entropy. The periodic cell has 148 sites and one guest for every 1.02 nm² of the interface, 10.9 Å from its images. Its size is fixed, and its second interface, whose atoms are held, is 13.3 Å away across the Ir. The learned potential PET-MAD proposed forms at the interface from 72 starts. r²SCAN relaxed 8 of those forms, mostly the likeliest to be lowest. The perfect crystal, in a cell of 108 sites, was searched likewise. The starts had the guest both on sites and in holes, and an atom that it replaces goes to the perfect crystal. A guest beside a vacancy wasn't tried, and a large one may lie lower there. Nor was it tried on the sites of the Ti or inside that, where it may lie lower. Relaxations ran to 0.015 eV/Å, looser than the program's default, on 4 k-points with a Gaussian smearing of 0.25 eV. Each energy is a single point on 25 k-points, at a smearing of 0.15 eV, with a search for lower electronic states, extrapolated to no smearing. In those the program solves a few k-points and interpolates to the rest, which isn't its default, and the search's trials take a coarser mesh. The other cells' meshes are about as dense. The other methods are such single points on r²SCAN's lowest structures, scaled to their own volume of Ir: PBEsol (330 eV, lengths × 0.9959) and RPBE (330 eV, lengths × 1.011). Neighbours are an element's atoms up to 1.25 times as far as its nearest. A Bader charge is left out where the program warned that the basins are ill-defined. A segregation energy is a form's energy less that of the guest's lowest form in the perfect crystal, so a negative one means that the interface binds it. Whether the guest would dissolve or precipitate isn't tested.", "known_errors": "In our tests on 6 cases at interfaces, twice the area moved the lowest segregation energy by 0.04 eV on average (8% of the mean size, and at most 0.11 eV), and the change in the work of separation by 0.07 eV on average (8% of the mean size, and at most 0.18 eV). Harder searches on other potentials found a form over 0.05 eV lower, in the bulk or at the interface, in none of 20 random cases, and on the faces in 4 of 20. None of those tests had a compound wire or SiO2. ", "lab_check": "Too few measurements could be compared to pass or fail our segregation energies at interfaces. Against the only one, a loosely measured enthalpy at Al's interface with Al₂O₃, r²SCAN bound the guest too weakly, by 57% of the measured size.", "clean_interface": {"method": "r²SCAN", "surface_cells_of_wire_and_partner": [16, 13], "angle_between_their_shortest_lattice_vectors_deg": 13.9, "wire_strain_percent": 0, "partner_principal_strains_percent": [2.7, 2.7], "wire_thickness_A": 13.3, "partner_thickness_A": 9.0, "wire_atoms_in_a_full_layer": 16, "wire_atoms_added_at_the_interface": 0, "wires_outer_layers": [{"atoms": 16, "spacing_from_the_partners_first_layer_A": 2.14}], "pairs_across_the_interface": {"Ir-Ti": {"shortest_A": 2.37, "within_3.61_A": {"pairs_per_nm2": 46.9, "mean_A": 2.82}}}, "work_of_separation_J_m2": 5.67, "work_of_parting_one_layer_within_the_wire_J_m2": 3.47, "found_by": "learned potentials' searches over translations and the number of the wire's atoms, with the lowest forms relaxed in r²SCAN. The orientation and termination were chosen, and the interface was kept sharp."}, "doubts": ["Some of these results are doubtful; see the notes after them."], "in_the_perfect_crystal": [{"form": "in place of Ir", "r²SCAN": {"site_without_the_guest": {"neighbours": "12 Ir at a mean 2.72 Å", "Voronoi_volume_A3": 14.2}, "guest_off_that_site_A": 0.62, "guest_to_neighbours_A": {"Ir": [2.34, 2.34, 2.34, 2.35, 2.83, 2.83, 2.83, 2.83]}, "guest_Voronoi_volume_A3": 14.2, "largest_move_of_the_host_A": 0.05, "guest_Bader_charge_e": -0.19}}], "at_the_interface": [{"form": "in place of Ir, 1.6 Å from the plane", "such_places_per_nm2": 2.93, "r²SCAN": {"site_without_the_guest": {"neighbours": "1 Ti at a mean 2.37 Å and 9 Ir at a mean 2.71 Å", "Voronoi_volume_A3": 14.5}, "guest_off_that_site_A": 0.64, "guest_to_neighbours_A": {"Ir": [2.28, 2.29, 2.31, 2.31, 2.83], "Ti": [2.28]}, "guest_Voronoi_volume_A3": 12.7, "largest_move_of_the_host_A": 0.65, "segregation_energy_eV": -1.56}}, {"form": "in place of Ir, 0.4 Å from the plane", "such_places_per_nm2": 2.93, "r²SCAN": {"site_without_the_guest": {"neighbours": "3 Ti at a mean 2.77 Å and 9 Ir at a mean 2.75 Å", "Voronoi_volume_A3": 14.5}, "guest_off_that_site_A": 1.01, "guest_to_neighbours_A": {"Ir": [2.26, 2.31, 2.81], "Ti": [2.29, 2.37, 2.42]}, "guest_Voronoi_volume_A3": 14.5, "largest_move_of_the_host_A": 0.29, "segregation_energy_eV": -1.15}}, {"form": "in place of Ir, 0.2 Å from the plane (the roomiest site)", "such_places_per_nm2": 2.93, "r²SCAN": {"site_without_the_guest": {"neighbours": "3 Ti at a mean 2.77 Å and 9 Ir at a mean 2.75 Å", "Voronoi_volume_A3": 14.6}, "guest_off_that_site_A": 1.17, "guest_to_neighbours_A": {"Ir": [2.24, 2.31], "Ti": [2.28, 2.32, 2.45]}, "guest_Voronoi_volume_A3": 14.5, "largest_move_of_the_host_A": 0.37, "segregation_energy_eV": -1.09}}, {"form": "in place of Ir, 0.4 Å from the plane", "such_places_per_nm2": 2.93, "r²SCAN": {"site_without_the_guest": {"neighbours": "3 Ti at a mean 2.76 Å and 9 Ir at a mean 2.73 Å", "Voronoi_volume_A3": 14.4}, "guest_off_that_site_A": 0.84, "guest_to_neighbours_A": {"Ir": [2.26, 2.32, 2.72], "Ti": [2.29, 2.33]}, "guest_Voronoi_volume_A3": 14.7, "largest_move_of_the_host_A": 0.44, "segregation_energy_eV": -0.82}}, {"form": "in place of Ir, 0.5 Å from the plane", "such_places_per_nm2": 0.98, "r²SCAN": {"site_without_the_guest": {"neighbours": "3 Ti at a mean 2.70 Å and 9 Ir at a mean 2.75 Å", "Voronoi_volume_A3": 14.5}, "guest_off_that_site_A": 0.82, "guest_to_neighbours_A": {"Ir": [2.29, 2.46, 2.49], "Ti": [2.35, 2.45, 2.5]}, "guest_Voronoi_volume_A3": 14.5, "largest_move_of_the_host_A": 0.41, "segregation_energy_eV": -0.71}}, {"form": "in place of Ir, 3.7 Å from the plane (the tightest site)", "such_places_per_nm2": 0.98, "r²SCAN": {"site_without_the_guest": {"neighbours": "12 Ir at a mean 2.71 Å", "Voronoi_volume_A3": 14.1}, "guest_off_that_site_A": 0.62, "guest_to_neighbours_A": {"Ir": [2.34, 2.35, 2.36, 2.37, 2.85, 2.87, 2.89, 2.91, 2.91]}, "guest_Voronoi_volume_A3": 14.1, "largest_move_of_the_host_A": 0.25, "guest_Bader_charge_e": -0.25, "segregation_energy_eV": -0.42}}], "lowest_form": {"segregation_energy_eV": {"r²SCAN": -1.56, "PBEsol": -1.57, "RPBE": -1.4}, "agreement": "The methods agree on the sign. In r²SCAN, PBEsol and RPBE the interface binds the guest. They span 0.17 eV, or 11% of the largest."}, "cohesion": {"method": "The cell is parted between its two materials by 13 Å of vacuum, with a dipole correction, and relaxed. The change in the work of separation is the guest's energy on the faces less that in its lowest form at the interface (Rice and Wang's measure), so a positive one strengthens it and a negative one embrittles it. This is ideal brittle parting, with no plasticity, and it matters only as far as the guest gathers there. r²SCAN relaxed 6 of the potential's forms on the faces. The two materials stay joined at the cell's second interface.", "lab_check": "This sort missed its lab check, of the sign of a guest's effect on adhesion. With the guest in the lowest form that counted on either face, r²SCAN (in some cases r²SCAN+rVV10) had the right sign in 12 of 13 cases where it lowers a measured adhesion, and in 6 of 11 where it raises one (3 of 11 before we found values on oxides' faces unsound, and stopped counting them). With the guest kept on the wire's face those were 9 of 13 and 9 of 11. Most of the measurements are loose, and a bare face can be far more reactive than a real one.", "doubts": ["Some of these results are doubtful; see the notes after them."], "with_the_guest_on_the_face_of_the_wire": {"form": "added, 1.7 Å beyond the outermost plane of the face of Ir", "r²SCAN": {"guest_to_neighbours_A": {"Ir": [2.29, 2.29, 2.29]}, "largest_move_of_the_host_A": 0.1, "guest_Bader_charge_e": -0.25, "change_in_work_function_eV": -0.11, "segregation_energy_eV": -5.02}, "change_in_work_of_separation_eV_per_guest": {"r²SCAN": -3.46, "PBEsol": -3.24, "RPBE": -3.28}}, "with_the_guest_on_the_face_of_the_other_material": {"form": "added, 1.7 Å beyond the outermost plane of the face of Ti", "r²SCAN": {"guest_to_neighbours_A": {"Ti": [2.4, 2.4, 2.4]}, "largest_move_of_the_host_A": 0.09, "change_in_work_function_eV": 0.25}}, "notes_on_the_results": {"doubts": ["In r²SCAN, PBEsol and RPBE, on the faces, the cell without the guest is magnetic, and the guest can change its moments.", "The clean Ir parts more easily within itself, so this isn't where the joint would break, and its own atoms may also gain by staying on the other face."]}}, "structure": {"about": "The lowest form at the interface, relaxed in r²SCAN, in Å, from the guest outwards. The interface is normal to z.", "cell": [[10.875, 0.0, 0.0], [-5.437, 9.418, 0.0], [-5.437, 3.139, 22.324]], "atoms": "S 0.00 0.00 0.00; Ir 0.58 -1.29 -1.78; Ti 0.90 0.60 2.01; Ir -0.79 1.14 -1.82; Ir -2.19 0.46 0.57; Ir -0.88 -2.05 0.59; Ir -0.66 2.71 0.44; Ir 1.97 1.08 -1.82; Ir 1.89 -2.14 0.58; Ir -2.21 -1.25 -1.81; Ir 3.21 0.25 0.48; Ir 2.00 2.62 0.42; Ti -2.16 -0.52 2.73; Ti 0.11 -2.44 2.73; Ir 3.29 -1.28 -1.77; Ir 0.63 3.46 -1.80; Ti -1.51 2.66 2.65; Ir -3.55 -1.96 0.54; Ir -0.81 -3.62 -1.79; Ir -3.54 1.12 -1.79; Ir -0.81 -0.48 -4.02; Ti 3.00 -1.50 2.66; Ir -2.11 3.46 -1.80; Ir 0.52 -4.40 0.53; Ir 0.57 1.87 -4.01; Ir 1.91 -0.50 -4.00; Ir -3.49 2.75 0.48; Ir 1.94 -3.62 -1.79; Ti 1.38 3.45 2.60; Ti 3.79 1.32 2.62; Ir -2.17 1.88 -4.01; Ir -2.12 -4.43 0.50; Ir 0.56 -2.85 -4.01; Ir -4.92 0.36 0.53; Ti -0.79 0.96 4.81; Ir 4.64 1.07 -1.78; Ir 4.63 -2.05 0.55; Ir 3.31 3.44 -1.80; Ti 1.21 -1.07 4.85; Ti -3.02 -3.27 2.61; Ti -4.24 1.80 2.63; Ir -2.16 -2.83 -4.00; Ir -3.53 -0.47 -3.99; Ti 2.01 1.68 4.79; Ir 3.29 1.87 -4.02; Ir 3.34 -4.43 0.52; Ti -1.73 -2.02 4.97; Ti -5.01 -1.02 2.66; Ir 3.28 -2.85 -4.00; Ir 4.63 -0.49 -3.99; Ir 4.66 -3.61 -1.78; Ti -3.76 0.30 4.92; Ir -4.85 3.46 -1.77; Ir 0.56 0.29 -6.21; Ti -0.09 3.94 4.91; Ir 5.99 -1.26 -1.77; Ti 4.22 -0.41 4.93; Ti -3.43 4.91 2.64; Ir -2.17 0.30 -6.21; Ir -4.88 1.88 -4.00; Ir -0.82 -2.06 -6.22; Ti -3.01 3.19 4.93; Ir -0.79 -5.18 -4.02; Ti 4.85 -3.79 2.64; Ti 3.25 -3.29 4.90; Ir -6.22 2.68 0.51; Ir -0.80 2.66 -6.21; Ir 1.91 -2.06 -6.22; Ir 1.92 -5.19 -4.01; Ir 1.93 2.64 -6.22; Ir 3.28 0.28 -6.21; Ti 0.84 0.59 7.12; Ti -4.63 -2.65 4.88; Ti -2.05 -0.19 7.16; Ir 6.09 -4.38 0.51; Ti 0.03 -2.26 7.18; Ir -3.52 2.67 -6.22; Ir 0.55 -4.41 -6.23; Ti -1.31 2.68 7.15; Ir 6.00 -2.83 -4.00; Ti 2.90 -1.57 7.22; Ti -6.30 4.13 2.67; Ir 4.63 -2.06 -6.21; Ir 4.65 -5.19 -4.00; Ti -5.86 2.47 4.94; Ti 1.61 3.39 7.17; Ir 4.64 2.65 -6.21; Ir 3.28 -4.40 -6.22; Ir 7.37 -3.59 -1.78; Ti -2.95 -3.15 7.21; Ir -0.81 1.07 -8.38; Ir 0.51 -1.29 -8.42; Ti -4.16 1.96 7.20; Ir 5.99 0.30 -6.21; Ir 1.94 1.05 -8.41; Ir -2.21 -1.29 -8.41; Ti -4.96 -0.93 7.22; Ti -5.07 5.32 4.98; Ir 0.58 3.40 -8.41; Ir 3.26 -1.30 -8.44; Ti -0.48 5.62 7.22; Ir -3.52 1.12 -8.41; Ir -0.83 -3.64 -8.44; Ir -2.15 3.47 -8.41; Ti -3.38 4.90 7.22; Ir 1.89 -3.63 -8.44; Ti -0.82 1.07 9.43; Ti 1.28 -0.99 9.49; Ir 3.29 3.42 -8.44; Ir 4.64 1.09 -8.44; Ir 5.99 -4.42 -6.22; Ir 7.34 -2.06 -6.21; Ti -1.82 -1.91 9.48; Ir 7.37 -5.18 -4.01; Ti 2.26 1.68 9.48; Ti -3.65 0.28 9.49; Ti -7.12 1.33 7.19; Ti -0.09 3.91 9.49; Ir 4.65 -3.63 -8.44; Ir -4.89 3.45 -8.44; Ti -8.00 4.52 4.91; Ir 5.98 -1.26 -8.44; Ti -6.29 4.19 7.26; Ti -2.89 3.42 9.48; Ti 3.32 -3.16 9.47; Ir -0.91 -0.48 -10.61; Ir 0.56 1.76 -10.61; Ir 1.87 -0.58 -10.70; Ti -4.67 -2.66 9.47; Ir -2.11 1.91 -10.61; Ir 0.45 -2.83 -10.73; Ti -5.59 2.47 9.47; Ir 3.31 1.78 -10.74; Ti -6.54 -0.40 9.47; Ir 8.71 -4.41 -6.22; Ir 3.29 -2.85 -10.74; Ir 4.61 -0.54 -10.74; Ir 7.35 -3.65 -8.44; Ir 1.94 -5.14 -10.74; Ti -5.09 5.64 9.47; Ir 6.05 1.91 -10.73; Ir 5.96 -2.83 -10.74; Ir 4.71 -5.20 -10.70; Ir 7.29 -0.44 -10.70; Ti -8.08 4.50 9.47; Ir 7.35 -5.31 -10.73; Ir 8.62 -2.87 -10.74; Ir 10.06 -5.21 -10.76"}, "notes_on_the_results": {"doubts": ["Some forms at the interface were set aside, since their host stayed below the clean cell's energy without the guest. So that cell isn't its own lowest form.", "A form at the interface that relaxed about 1.4 eV lower isn't counted, since in it the host took a lower form of its own, whose gain isn't in that figure.", "A form at the interface that relaxed about 3.5 eV lower isn't counted, since in it the guest had moved into a grain."]}, "run_times": ["relaxations with the learned potential PET-MAD, which propose the guest's sites, 3 runs (108 to 148 atoms): 92 to 472 s each on 16 vCPUs (AMD EPYC).", "r²SCAN relaxation, 4 runs (108 to 109 atoms): 135 to 284 s each on 8 vCPUs (AMD EPYC).", "r²SCAN single point, with a search for lower electronic states, in the DFT code, 7 runs (108 to 148 atoms): 302 to 8,659 s each on 16 vCPUs (AMD EPYC, Intel Xeon).", "r²SCAN single point, with a search for lower electronic states, in the DFT code, 4 runs (108 to 149 atoms): 52 to 96 s each on one H100.", "PBEsol stresses of the perfect crystal, for its lattice, in the DFT code (1 atoms): 5 s on 16 vCPUs (AMD EPYC).", "PBEsol single point, with a search for lower electronic states, in the DFT code, 2 runs (108 atoms): 139 to 240 s each on 8 vCPUs (AMD EPYC).", "RPBE stresses of the perfect crystal, for its lattice, in the DFT code (1 atoms): 5 s on 16 vCPUs (AMD EPYC).", "RPBE single point, with a search for lower electronic states, in the DFT code, 2 runs (108 atoms): 145 to 187 s each on 8 vCPUs (AMD EPYC).", "r²SCAN relaxation, 2 runs (148 atoms): 15 to 32 s each on one H200.", "r²SCAN relaxation, 10 runs (148 to 149 atoms): 400 to 1,392 s each on 16 vCPUs (AMD EPYC, Intel Xeon, Intel Xeon 6975P-C, Intel Xeon Platinum 8259CL).", "r²SCAN single point, with a search for lower electronic states, in the DFT code, 2 runs (148 atoms): 78 to 123 s each on one H200.", "PBEsol single point, with a search for lower electronic states, in the DFT code (148 atoms): 599 s on 16 vCPUs (AMD EPYC).", "PBEsol single point, with a search for lower electronic states, in the DFT code, 2 runs (148 atoms): 33 to 44 s each on one H200.", "RPBE single point, with a search for lower electronic states, in the DFT code (148 atoms): 598 s on 16 vCPUs (AMD EPYC).", "RPBE single point, with a search for lower electronic states, in the DFT code, 2 runs (148 atoms): 31 to 49 s each on one H200.", "r²SCAN relaxation, 5 runs (148 to 149 atoms): 1,070 to 6,960 s each on 32 vCPUs (Intel Xeon).", "r²SCAN relaxation, 2 runs (148 to 149 atoms): 39 to 42 s each on one H100.", "PBEsol single point, with a search for lower electronic states, in the DFT code, 3 runs (148 to 149 atoms): 31 to 33 s each on one H100.", "RPBE single point, with a search for lower electronic states, in the DFT code, 3 runs (148 to 149 atoms): 27 to 35 s each on one H100."]}